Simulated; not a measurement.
{"formula": "K2NaPuCl6", "space_group": "P2_1/c", "property": "effective masses", "method": {"name": "r²SCAN+rVV10 without spin–orbit coupling or phonons, as the bare bands' conductivity masses, averaged over each edge's carriers at 300 K", "program": "The DFT code and BoltzTraP2 26.3.1", "known_error": "Our tests don't cover masses that fail their checks, or that are from a gap under 0.1 eV."}, "notes": ["Carrier masses, by BoltzTraP2 on the DFT code's bands in r²SCAN+rVV10 without spin–orbit coupling, whose gap is 1.17 eV. They are averaged over the carriers in all of a band edge's valleys at 300 K, with one relaxation time, and over magnetic domains. The figures in these notes are only a guide, and aren't given as values.", "Values are capped at 50 mₑ. A heavier mass is only rough, and the interpolation's noise can make it far too light.", "In reality an actinide's 5f bands are much changed by spin–orbit coupling and by correlation, which are left out, so the figures for any edge that is made of them are only a rough guide.", "The remaining notes are on the crystal's structure and ground state.", "A partly filled 5f shell has several states in r²SCAN, and a calculation can end in one that is up to 0.1 eV per atom above the lowest, with another gap and another ranking of the magnetic orders.", "r²SCAN puts the filled 5f levels of plutonium too high and the empty ones too low, so the real gap may be much wider than r²SCAN's, as it was by 1.5 to 2 eV in our tests of three dioxides.", "With spin–orbit coupling a gap in r²SCAN+rVV10 is usually too narrow, so it needn't be nearer the real one than the gap without.", "r²SCAN+rVV10 can choose the wrong magnetic order, or give one to a crystal that really has none."], "caution": "Some of these results are doubtful; see the notes after them.", "structure": {"cell": {"a": 7.123, "b": 7.672, "c": 12.432, "beta": 123.73}, "sites": [["K", "4e", 0.2183, 0.0812, 0.748], ["Na", "2a", 0, 0, 0], ["Pu", "2d", 0.5, 0, 0.5], ["Cl", "4e", 0.1362, 0.1902, 0.4457], ["Cl", "4e", 0.2588, 0.6979, 0.4436], ["Cl", "4e", 0.3633, 0.0342, 0.2503]], "relaxed_in": "r²SCAN+rVV10", "starting_structure": "a calculated one from the Alexandria database"}, "values": {"electron_mass_mₑ": null, "hole_mass_mₑ": null}, "ground_state": {"method": "r²SCAN+rVV10", "program": "dft", "energy_above_hull_meV_per_atom": 35, "magnetic_order": "antiferromagnetic"}, "notes_on_the_results": {"notes": ["Electrons: 200 mₑ at 16° from the normal to the ab plane, 570 along b and 840 at 16° from a, with a harmonic mean of 380. Their density-of-states mass, with all bands and valleys, is 27.2 mₑ. Two bands of one spin meet at the edge, to within 5 meV.", "Holes: over 100000 mₑ in all directions. Their density-of-states mass, with all bands and valleys, is 26.6 mₑ. Two bands of one spin meet at the edge, to within 5 meV.", "The magnetic cell is twice as large as the crystal's primitive cell. That folds the bands, so the next band can be the same one, brought from another wavevector.", "The interpolation failed our checks on a uniform k-mesh of 48 points, so these masses are from one of 2,880, with any finer points near the band edges.", "These masses aren't settled, since they fail our usual checks: the holes' interpolated slopes are too far from the calculated ones.", "The remaining notes are on the crystal's structure and ground state.", "The ground state's moments on plutonium are the spins alone, without the orbital moments that spin–orbit coupling brings. The real moments on plutonium, and their order, may be quite different, or they may vanish.", "The ground state's band edges weren't searched for again with spin–orbit coupling, so its gap with that may be too wide."]}, "run_times": {"this_property": ["r²SCAN+rVV10 single point with band energies, with its SCF unconverged, 56 runs (40 atoms, 48 k-points, spin-polarised): from 5.6 min (bands at 241 k-points) to 21 min (bands at 242 k-points) on 16 vCPUs, summing to 12 h.", "r²SCAN+rVV10 single point with band energies, 52 runs (40 atoms, 48 k-points, spin-polarised): from 11 min (bands at 1 k-point) to 29 min (bands at 241 k-points) on 16 vCPUs (Intel Xeon), summing to 17 h.", "r²SCAN+rVV10 single point with band energies, 4 runs (40 atoms, 48 k-points, spin-polarised): from 12 min (bands at 1 k-point) to 18 min (bands at 160 k-points) on 32 vCPUs (Intel Xeon), summing to 60 min.", "BoltzTraP2, band interpolation and Boltzmann transport, 4 runs (40 atoms, 20 bands): from 3 s (68 irreducible k-points) to 9 s (1,198 irreducible k-points) on 4 vCPUs, summing to 22 s.", "BoltzTraP2, band interpolation and Boltzmann transport (40 atoms, 20 bands, 5,035 irreducible k-points): 6.4 min on 32 vCPUs (Intel Xeon).", "Together these used 502 vCPU-hours."]}}